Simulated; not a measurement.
{"formula": "C4H6ClNO6S2", "space_group": "P2_12_12_1", "property": "relaxed structure and formation energy", "method": {"name": "r²SCAN+rVV10", "program": "dft", "known_error": "On molecular and organic crystals with hydrogen in our tests, none with a Hubbard U, it put 14 formation energies 0.1 eV per atom below their measured enthalpies, and made volumes 5% too small, on average. Its competing phases and elements may have used any of our builds. Put on one zero, their energies agreed within 0.13 meV per atom in nine of ten, but about one magnetic run in fifty ended in another state."}, "notes": ["The hull is built from a list of measured and predicted phases of these elements, in the same method. Most of those were relaxed by a learned potential and then loosely by DFT, which in a few left the potential's cell as it was.", "The formation energy leaves out zero-point energy, which matters with so much hydrogen.", "The cohesive energy is relative to free atoms, and not to free molecules.", "An organic compound can lie far above the hull and still keep, since its bonds change only over high barriers.", "The groups are judged by their atoms' distances, and leave out bonds to metals.", "A label such as C1 counts that element's sites, in the structure's order.", "The formation energy is relative to graphite, H₂ molecules, O₂ molecules, N₂ molecules, orthorhombic S₈ and Cl₂ molecules.", "In a crystal of molecules, the gap in r²SCAN+rVV10 was typically 35 to 45% narrower than by G₀W₀ in our tests."], "structure": {"cell": {"a": 8.734, "b": 9.251, "c": 11.341}, "sites": [["C", "4a", 0.0048, 0.3007, 0.0661], ["C", "4a", 0.034, 0.6526, 0.4877], ["C", "4a", 0.0658, 0.9067, 0.7479], ["C", "4a", 0.1353, 0.6358, 0.11], ["H", "4a", 0.0179, 0.8883, 0.8355], ["H", "4a", 0.1131, 0.7353, 0.1584], ["H", "4a", 0.1163, 1.0138, 0.7415], ["H", "4a", 0.147, 0.8215, 0.7261], ["H", "4a", 0.1639, 0.5492, 0.1712], ["H", "4a", 0.2221, 0.65, 0.0422], ["O", "4a", 0.0187, 0.3133, 0.171], ["O", "4a", 0.0654, 0.1729, 0.5613], ["O", "4a", 0.1515, 0.2534, 0.8524], ["O", "4a", 0.1367, 0.633, 0.5546], ["O", "4a", 0.1548, 0.0677, 0.3728], ["O", "4a", 0.1884, 0.518, 0.836], ["N", "4a", -0.0038, 0.9162, 0.513], ["S", "4a", 0.0366, 0.0879, 0.4579], ["S", "4a", 0.0881, 0.3969, 0.8499], ["Cl", "4a", 0.0736, 0.0139, 0.076]], "relaxed_in": "r²SCAN+rVV10", "before_relaxation": {"source": "a measured one from the Crystallography Open Database", "space_group": "P2_12_12_1", "cell": {"a": 8.939, "b": 9.36, "c": 11.438}, "sites": [["C", "4a", 0.0005, 0.3029, 0.0644], ["C", "4a", 0.0422, 0.6568, 0.4867], ["C", "4a", 0.0717, 0.9036, 0.7471], ["C", "4a", 0.1279, 0.6369, 0.104], ["H", "4a", 0.0365, 0.8868, 0.827], ["H", "4a", 0.1135, 0.7283, 0.1443], ["H", "4a", 0.1184, 0.9981, 0.7423], ["H", "4a", 0.1451, 0.8303, 0.7259], ["H", "4a", 0.1585, 0.564, 0.1607], ["H", "4a", 0.2057, 0.6474, 0.0442], ["O", "4a", 0.0185, 0.3168, 0.1671], ["O", "4a", 0.0702, 0.1684, 0.5637], ["O", "4a", 0.1408, 0.2547, 0.8536], ["O", "4a", 0.1412, 0.6386, 0.5528], ["O", "4a", 0.1529, 0.0654, 0.3775], ["O", "4a", 0.1769, 0.5137, 0.8321], ["N", "4a", 0.0005, 0.9174, 0.5155], ["S", "4a", 0.0396, 0.0851, 0.4622], ["S", "4a", 0.0795, 0.3958, 0.8492], ["Cl", "4a", 0.0594, 0.0197, 0.0771]]}}, "values": {"formation_energy_eV_per_atom": -0.573, "energy_above_hull_meV_per_atom": 318, "cohesive_energy_eV_per_atom": 4.28, "band_gap_eV": 3.64, "gap_is_direct": true, "least_direct_gap_eV": 3.64, "density_g_per_cm3": 1.91, "volume_Å3_per_atom": 11.45, "magnetic_order": "none", "covalent_groups_of_non_metals_per_formula_unit": {"C4H6ClNO6S2": 1}, "dimensions_of_bonding": 0, "is_polar": false, "nearest_neighbours_Å": {"C–H": 1.09, "C–O": 1.19, "C–N": 1.4, "O–S": 1.43, "C–Cl": 1.75}, "neighbours": {"C1": "1 O at 1.20 Å, 1 N at 1.40 Å and 1 C at 1.54 Å", "C2": "1 O at 1.19 Å, 1 C at 1.54 Å (O–C–C 124°) and 1 Cl at 1.75 Å", "C3 and C4": "3 H at 1.09 Å and 1 S at 1.74 to 1.75 Å", "H1, H2, H3, H4, H5 and H6": "1 C at 1.09 Å", "O1 and O4": "1 C at 1.19 to 1.20 Å", "O2, O3, O5 and O6": "1 S at 1.43 to 1.44 Å", "N": "1 C at 1.40 Å and 2 S at 1.73 and 1.74 Å", "S1 and S2": "2 O at 1.43 to 1.44 Å (119 to 120° apart), 1 N at 1.73 to 1.74 Å and 1 C at 1.74 to 1.75 Å", "Cl": "1 C at 1.75 Å"}, "lowest_mixture_of_other_formulas": [{"formula": "CO2", "space_group": "Pa-3", "share_of_atoms": 0.375, "formation_energy_eV_per_atom": -1.384, "structure_is_from": "the Materials Project"}, {"formula": "NH4Cl", "space_group": "P-43m", "share_of_atoms": 0.3, "formation_energy_eV_per_atom": -0.706, "structure_is_from": "the Materials Project"}, {"formula": "H2O", "space_group": "R-3", "share_of_atoms": 0.15, "formation_energy_eV_per_atom": -1.067, "structure_is_from": "the Materials Project"}, {"formula": "S", "share_of_atoms": 0.1}, {"formula": "C", "share_of_atoms": 0.075}], "energy_above_that_mixture_meV_per_atom": 318}, "measured": ["Measured at 143 K: a = 8.939 Å, b = 9.360 Å and c = 11.438 Å (Dalluhn et al., Acta Crystallographica C, 1997; COD 2006221). The relaxed volume is 4.2% smaller. In the measured cell, the relaxed fractional coordinates put every atom but H within 0.14 Å of its measured place, and every H within 0.20 Å. A measured place of H is often rough, above all where it was found with X-rays, which hardly see H and put it too near the atom that it is bonded to."], "notes_on_the_results": {"notes": ["DFT reaches this structure both by itself and after a learned potential has taken the relaxation's first steps. No distortion of lower symmetry was looked for, except any that an order of spins or orbitals brings, so the crystal may be unstable against one.", "Through its 2 O and 1 N, each S shares a corner with 1 S (S–N–S 120°). That count leaves out C and Cl.", "The strongest bonds, judged by their lengths, form separate C₄H₆O₆NS₂Cl groups, and the shortest contact between those is H–O at 2.35 Å. Between atoms other than H it is C–O at 2.83 Å.", "No other structure of this formula was found to lie lower.", "No moments survive from a start with parallel spins.", "The band gap is direct, at a point near k = (0, 0.22, 0). The conduction bands are as low at Γ, to within 0.01 eV. Here k is in the reciprocal axes of the conventional cell."]}, "run_times": {"relaxation_and_ground_state": ["The learned potential PET-MAD, first guess at the structure, which DFT may not use (80 atoms): 30 s on 4 vCPUs (Intel Xeon).", "r²SCAN+rVV10 single point, 2 runs (80 atoms, spin-polarised): 41 s (12 k-points) and 58 s (18 k-points) on 16 vCPUs (Intel Xeon).", "r²SCAN+rVV10 relaxation, 4 runs (80 atoms): from 21 s (8 k-points, 5 steps) to 1.8 min (12 k-points, 14 steps) on 16 vCPUs (Intel Xeon), summing to 3.8 min.", "r²SCAN+rVV10 single point with band energies, 2 runs (80 atoms, 18 k-points): 48 s (bands at 12 k-points) and 93 s (bands at 48 k-points) on 16 vCPUs (Intel Xeon).", "Together these used 2.1 vCPU-hours."]}}